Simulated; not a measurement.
{"material": "amorphous Al₅₀Si₂₀Hf₁₈La₁₂ oxide", "family": "amorphous high-κ oxides", "design": {"base": "Al", "second": "La", "second_percent": 12, "third": "Hf", "third_percent": 18, "fourth": "Si", "fourth_percent": 20, "nitrogen": 0}, "nominal_atomic_percent": {"Al": 18.59, "Hf": 6.69, "La": 4.46, "O": 62.83, "Si": 7.43}, "method": "One cell of this glass, which learned potentials quenched from the melt and DFT then relaxed. One cell's values scatter about the glass's. Springs kept the hot anions from pairing. So fast a quench leaves more disorder than a real glass has, and the composition may really crystallise or unmix. VASP then calculated the cells in r²SCAN+rVV10 at one k-point, without spin. A cell counts as relaxed if no force is over 0.15 eV/Å. A learned potential proposes how the ions follow a strain or a field, and directions in which it slides are pinned. That can leave one cell's modulus a fifth too high. The moduli are Voigt's averages, an upper bound. Neighbours are counted within 1.32 times the cation's usual distance to its three nearest anions, and their means are over the cations. The mean bond length averages each kind of bond's median. The formation energy is from the elements' crystals and molecules, whose runs had their own cutoff and k-meshes, with no correction. The electrons' responses are plain r²SCAN's. The spectrum is of independent electrons on a finer mesh, with the empty bands raised by HSE06's shift. Tauc's line is fitted where α is 30,000 to 200,000 per cm, and no gap is given where it ends well below the cells' lowest transitions. The index is at 633 nm, from ε∞ in a finite field, with that spectrum's dispersion.", "check_against_measurements": {"summary": "Against measurements on dense films and bulk glasses of oxides and oxynitrides, this method's mean error, and its root-mean-square error in a change, were: density 1% low and 5% (45 cases); Young's modulus 18% low and 21% (29 cases); index 1% high and 3% (34 cases); dielectric constant κ 3% low and 37% (76 cases); Tauc gap 13% low and 23% (31 cases, and 1 with no value). Over amorphous materials of all sorts, they were 1% high and 2% for 50 bond lengths, and 1% high and 13% for 53 coordination numbers. No formation energy or thermal conductivity was compared.", "properties": {"density": {"bar": "met", "least_change_taken_as_resolved": "12%"}, "Young's modulus": {"bar": "missed, with an error in a change of 21% (23% among films), against a bar of 11% and 64% for predicting no change", "least_change_taken_as_resolved": "26%"}, "refractive index": {"bar": "missed, with an error in a change of 4.1% among films, against a bar of 3.5% and 19% for predicting no change", "least_change_taken_as_resolved": "7%"}, "dielectric constant κ": {"bar": "missed, with an error in a change of 37% (45% among films), against a bar of 15% and 90% for predicting no change", "least_change_taken_as_resolved": "57%"}, "Tauc gap": {"bar": "missed, with an error in a change of 23%, against a bar of 9% and 39% for predicting no change", "least_change_taken_as_resolved": "26%"}, "mean bond length": {"bar": "missed, with an error in a change of 2.7% among films, against a bar of 2% and 22% for predicting no change", "least_change_taken_as_resolved": "4%"}, "mean coordination number": {"bar": "missed, with an error in a change of 13% (15% among films), against a bar of 10% and 69% for predicting no change", "least_change_taken_as_resolved": "17%"}}}, "atoms_in_the_cell": {"Al": 19, "Hf": 7, "La": 5, "O": 64, "Si": 7}, "density_g_per_cm3": 4.825, "youngs_modulus_gpa": 128.936, "mean_coordination": 5.079, "mean_bond_length_angstrom": 1.995, "formation_energy_ev_per_atom": -3.367, "bulk_modulus_gpa": 109.858, "shear_modulus_gpa": 49.424, "failures": [], "structure_from_the_learned_potential": {"cubic_cell_side_angstrom": 10.813, "positions_angstrom": {"Al": [[0.3, 2.264, 4.223], [6.886, 0.007, 7.597], [4.244, 7.487, 4.996], [9.386, 0.52, 7.906], [2.877, 7.356, 7.874], [8.993, 3.538, 2.5], [4.789, 3.89, 10.799], [10.669, 5.045, 4.23], [9.564, 8.216, 0.575], [1.093, 1.205, 9.053], [9.607, 7.176, 6.907], [7.131, 8.532, 5.567], [7.397, 10.232, 10.506], [4.208, 3.524, 2.996], [4.865, 4.772, 6.62], [6.524, 5.001, 1.744], [0.984, 6.543, 10.703], [1.995, 10.524, 0.083], [2.323, 6.107, 2.942]], "Hf": [[10.537, 3.768, 7.321], [4.314, 1.6, 7.979], [7.095, 5.441, 4.575], [10.098, 7.907, 3.965], [4.902, 10.679, 4.031], [7.697, 2.227, 5.452], [7.041, 3.514, 8.334]], "La": [[1.675, 3.427, 1.115], [8.27, 0.0, 2.859], [5.176, 7.833, 1.704], [1.609, 9.847, 6.092], [6.918, 7.124, 8.667]], "O": [[1.995, 6.117, 1.222], [8.126, 4.992, 9.401], [5.703, 4.361, 3.212], [5.2, 10.662, 8.595], [5.466, 8.8, 4.833], [1.684, 1.717, 5.334], [8.311, 0.54, 6.535], [6.305, 1.712, 7.258], [5.864, 5.161, 8.082], [1.577, 9.869, 1.58], [7.821, 6.969, 6.252], [9.191, 5.997, 4.328], [0.907, 6.385, 3.925], [1.469, 3.723, 8.341], [5.207, 6.1, 5.465], [6.103, 8.987, 10.284], [8.055, 3.72, 3.961], [5.716, 9.933, 2.439], [0.198, 8.083, 10.346], [3.529, 9.771, 10.5], [1.844, 1.484, 10.642], [6.407, 3.928, 5.924], [10.526, 5.269, 10.716], [3.222, 4.306, 10.055], [8.388, 4.826, 1.367], [5.401, 5.612, 0.512], [8.607, 3.224, 7.055], [8.653, 9.667, 0.736], [4.041, 2.045, 3.958], [10.442, 1.87, 8.365], [1.583, 8.554, 8.143], [3.838, 3.11, 6.47], [0.158, 3.748, 5.385], [10.699, 8.022, 5.875], [10.678, 3.769, 2.929], [8.066, 10.688, 8.963], [10.192, 7.688, 2.046], [9.542, 8.128, 8.397], [8.663, 2.145, 1.522], [2.881, 10.329, 3.79], [0.619, 10.369, 9.76], [6.775, 0.746, 0.601], [8.3, 8.899, 4.296], [3.091, 7.938, 6.193], [1.897, 6.312, 9.187], [4.368, 7.994, 8.695], [6.408, 3.374, 0.806], [9.45, 1.617, 4.338], [3.926, 3.085, 1.334], [0.322, 9.81, 3.891], [3.359, 5.518, 7.483], [7.967, 2.425, 9.741], [3.62, 7.221, 3.369], [4.023, 0.6, 6.006], [2.469, 0.895, 8.054], [1.045, 1.35, 2.83], [6.764, 6.517, 2.826], [6.764, 9.15, 7.134], [8.402, 7.026, 10.783], [5.182, 2.871, 9.29], [10.627, 10.178, 7.571], [2.717, 4.412, 3.262], [6.618, 0.919, 4.335], [10.187, 5.624, 7.369]], "Si": [[7.438, 2.193, 0.41], [4.685, 9.376, 9.478], [2.52, 4.862, 8.746], [0.149, 8.998, 8.807], [1.458, 10.577, 2.988], [8.918, 5.476, 10.732], [3.279, 1.954, 5.396]]}}, "structure_relaxed_by_dft": {"cubic_cell_side_angstrom": 10.817, "positions_angstrom": {"Al": [[0.307, 2.269, 4.222], [6.885, 0.009, 7.592], [4.25, 7.501, 5.0], [9.382, 0.521, 7.915], [2.877, 7.361, 7.876], [8.995, 3.529, 2.511], [4.792, 3.903, 10.794], [10.676, 5.048, 4.232], [9.564, 8.225, 0.579], [1.089, 1.195, 9.049], [9.614, 7.175, 6.908], [7.131, 8.535, 5.576], [7.393, 10.241, 10.513], [4.209, 3.528, 2.996], [4.871, 4.778, 6.617], [6.533, 5.001, 1.744], [0.989, 6.549, 10.71], [1.996, 10.52, 0.08], [2.325, 6.11, 2.947]], "Hf": [[10.537, 3.763, 7.311], [4.317, 1.601, 7.987], [7.099, 5.45, 4.581], [10.108, 7.904, 3.972], [4.906, 10.685, 4.033], [7.691, 2.235, 5.451], [7.048, 3.515, 8.342]], "La": [[1.674, 3.425, 1.113], [8.292, 10.81, 2.879], [5.183, 7.818, 1.698], [1.611, 9.848, 6.105], [6.927, 7.118, 8.679]], "O": [[1.997, 6.12, 1.228], [8.131, 4.979, 9.416], [5.698, 4.366, 3.206], [5.2, 10.664, 8.593], [5.472, 8.809, 4.844], [1.686, 1.717, 5.335], [8.315, 0.544, 6.537], [6.303, 1.713, 7.254], [5.879, 5.165, 8.074], [1.583, 9.865, 1.58], [7.823, 6.969, 6.259], [9.198, 5.994, 4.339], [0.908, 6.392, 3.927], [1.467, 3.731, 8.335], [5.21, 6.109, 5.464], [6.107, 8.988, 10.287], [8.045, 3.727, 3.956], [5.709, 9.93, 2.44], [0.19, 8.081, 10.347], [3.534, 9.773, 10.501], [1.836, 1.48, 10.643], [6.406, 3.931, 5.917], [10.539, 5.27, 10.725], [3.226, 4.313, 10.053], [8.394, 4.818, 1.372], [5.418, 5.624, 0.498], [8.609, 3.222, 7.05], [8.654, 9.678, 0.738], [4.048, 2.047, 3.957], [10.445, 1.872, 8.367], [1.584, 8.557, 8.15], [3.846, 3.12, 6.469], [0.173, 3.751, 5.38], [10.711, 8.022, 5.882], [10.682, 3.771, 2.928], [8.06, 10.693, 8.967], [10.188, 7.691, 2.048], [9.54, 8.129, 8.395], [8.652, 2.137, 1.533], [2.876, 10.335, 3.804], [0.612, 10.368, 9.77], [6.747, 0.75, 0.587], [8.304, 8.897, 4.307], [3.091, 7.947, 6.196], [1.902, 6.319, 9.193], [4.37, 7.993, 8.698], [6.407, 3.383, 0.8], [9.449, 1.639, 4.338], [3.926, 3.098, 1.33], [0.307, 9.814, 3.883], [3.37, 5.525, 7.484], [7.973, 2.419, 9.745], [3.624, 7.223, 3.373], [4.032, 0.607, 6.011], [2.473, 0.885, 8.058], [1.046, 1.352, 2.829], [6.777, 6.515, 2.828], [6.766, 9.152, 7.144], [8.407, 7.027, 10.79], [5.187, 2.882, 9.289], [10.629, 10.186, 7.58], [2.714, 4.413, 3.272], [6.621, 0.902, 4.343], [10.179, 5.62, 7.375]], "Si": [[7.432, 2.191, 0.412], [4.69, 9.378, 9.477], [2.522, 4.869, 8.741], [0.143, 8.997, 8.811], [1.461, 10.578, 2.99], [8.925, 5.473, 10.744], [3.284, 1.96, 5.397]]}}, "run_times": ["melt and quench on the learned potential PET-MAD-S 1.6 (with VASP's single points, to correct its pressure), 6 runs (97 to 102 atoms): 3,258 to 8,862 s each on 4 vCPUs (AMD EPYC, Intel Xeon).", "r²SCAN+rVV10 relaxation in VASP, 6 runs (97 to 102 atoms): 265 to 2,814 s each on 16 vCPUs (AMD EPYC, Intel Xeon).", "r²SCAN response to a field in VASP, 4 runs (97 to 102 atoms): 993 to 1,905 s each on 16 vCPUs (AMD EPYC, Intel Xeon).", "r²SCAN+rVV10 force constants in VASP, 4 runs (97 to 102 atoms): 531 to 944 s each on 16 vCPUs (AMD EPYC).", "r²SCAN+rVV10 elastic constants in VASP, 6 runs (97 to 102 atoms): 800 to 1,554 s each on 16 vCPUs (AMD EPYC, Intel Xeon).", "HSE06 levels in VASP, 4 runs (97 to 102 atoms): 123 to 237 s each on 16 vCPUs (AMD EPYC, Intel Xeon).", "r²SCAN optical spectrum in VASP, 4 runs (97 to 102 atoms): 613 to 796 s each on 16 vCPUs (AMD EPYC)."]}